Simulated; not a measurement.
{"reaction": "[Ru(OH)₄(H₂O)₂] + H₃PO₄ ⇌ [Ru(H₂PO₄)(OH)₃(H₂O)₂] + H₂O", "what": "Exchange of hydroxide, oxide or water for H₃PO₄, to give Ru(IV) with 1 × phosphate, at a net charge of 0", "ligand": {"name": "phosphate", "as_a_neutral_molecule": "H₃PO₄", "SMILES_without_its_movable_protons,_and_with_its_donors_numbered": "[O-:1]P([O-:2])([O-:3])=[O:4]"}, "about": "An equilibrium in water at 25 °C and infinite dilution, of the sort that decides what wet etches, cleans and polishes dissolve and keep in solution. A complex here has one central atom, and is given in its lowest form found, with whatever number of bound waters that has. Ions and ligands are crossed to fill series, so many of these species would really precipitate, polymerise or react further, or form too slowly to be seen, and none of that is considered.", "series": ["Exchange of hydroxide, oxide or water for H₃PO₄, to give M(IV) with 1 × phosphate, at a net charge of 0", "Exchange of hydroxide, oxide or water for L, with a charge of 0, to give Ru(IV) with 1 × L, at a net charge of 0", "Exchange of hydroxide, oxide or water for H₃PO₄, to give Ru(IV) with n × phosphate, at a net charge of 0", "Exchange of hydroxide, oxide or water for H₃PO₄, to give Ru(IV) with 1 × phosphate, at a net charge of q"], "method": {"solvent": "There are two models of the water, both inside a continuum. The fuller one gives each solute 12 explicit outer waters, beyond any that are bound to its centre. The other has no outer waters. The continuum has no hydrogen bonds, and hydrates small or highly charged ions too weakly, so without outer waters a reaction that neutralises charge is often too favourable by many powers of ten.", "structures": "The learned potential OrbMol-v2, with a cheap continuum and corrections from DFT, searched the number of bound waters, the donors, the protons' places, the shape and the conformation. The lowest forms were then relaxed in B3LYP-D4 by PySCF, in C-PCM water with SMD's radii, with def2-SVP on H to F, def2-TZVP on heavier atoms (less the main groups' f functions), and diffuse functions on N, chalcogens and halogens. They were ranked by their free energy in ωB97M-V, the main method, less 8 kJ/mol for each bound water, which is our estimate of its gain from outer waters. The lowest was given outer waters, as were any close second and any likely form with one or two more bound waters, which may last only among outer ones. The lowest of those was then taken, by that method and the potential's vibrations, or by DFT's own where those were in doubt. It's used in every method. The model with no outer waters uses the form from which that cluster was begun, which needn't be its own lowest. Except under its clusters, a species is described below as it is with no outer waters.", "outer_waters": "The learned potential searched about 250 arrangements of the outer waters on that form, and B3LYP-D4 relaxed the whole of the likeliest cluster in which the solute keeps its protons and ligands. Its vibrations are from one-sided differences of DFT's forces, less the potential's estimate of their anharmonic error. A solute X has the chemical potential of X(H₂O)₁₂, less that of (H₂O)₁₂ at a twelfth of the liquid's concentration. One minimum so stands for the liquid's many arrangements. Bound waters may come off as it relaxes, which leaves more than 12 outer ones, and those further ones are subtracted at water's own chemical potential. The solute's conformation isn't searched again among the waters, so it may keep an inner hydrogen bond that they would really open. A free ligand, or an ion with only water's ligands, usually has the mean of two or three independent searches. Any CCSD(T) value with outer waters is ωB97M-V's, plus what CCSD(T) changes in the reaction without them, in which each proton is for this counted as H₃O⁺ less H₂O. There is none if a species has another form among the waters.", "free_energies": "All methods share the terms for nuclear motion: a rigid rotor with B3LYP-D4's unscaled harmonic vibrations, from differences of its forces, with Grimme's free-rotor entropy for modes under about 100 cm⁻¹. Small imaginary wavenumbers, which waters' nearly free turns often give, count as real. The terms include the spin's multiplicity and the symmetry number, which for a complex and its clusters is that of its donors on the nearest ideal polyhedron, halved if it's chiral and its ligand isn't. A linear complex has the whole molecule's, if that is larger. Other forms, conformers and orbital degeneracy aren't counted. Solutes are at 1 mol/L, and water is the pure liquid.", "energies": "Final energies are single points by PySCF, in the def2-TZVPD basis with density fitting, in SMD's continuum of water at 25 °C, with SMD18's radii for Br and I and at least 2 Å for each metal. Elements past Kr have def2's scalar-relativistic core potentials, and there is no other relativity, no spin–orbit coupling and no counterpoise correction. The second continuum is C-PCM, with 1.2 times the van der Waals radii (1.32 Å for H, and at least 2.4 Å for metals) and no surface tensions. The values in a vacuum are on the same structures. There most ions with two or more negative charges don't bind their last electrons, which only the basis holds in. Open shells are unrestricted. Several fillings of the centre's open shell were tried where its levels lie close.", "water": "With outer waters, a water molecule's chemical potential is the step from (H₂O)₁₂ to (H₂O)₁₃, by the means of about 16 searches of each. Without them, it's that of one molecule in the continuum, at 55.34 mol/L.", "properties": "Charges, spins and Wiberg's bond orders are of ωB97M-V's orbitals in SMD, in intrinsic atomic orbitals that are built on the free atoms' Hartree–Fock orbitals. The frontier levels are that calculation's too, where the lowest empty one is often a diffuse state, and the dipole is about the centre of mass.", "tests": "Of 464 species that were searched again with twice the starts, 13 came out over 14 kJ/mol lower with outer waters, which is 2.5 powers of ten in a constant, and 13 as much higher. The largest fall was 25 kJ/mol. Of 925 searches of outer waters on ions that had several, 1 ended over 25 kJ/mol above their middle one, or the lower of two. Such a stray is left out, but wouldn't be noticed in a complex with a ligand, which nearly always has only one. In 189 reactions with no outer waters, ωB97M-V/def2-QZVPPD was 2.9 kJ/mol from the main method on average (4.2% of their free energies' mean size). In 189 reactions with no outer waters, ωB97M-V by Psi4 was 0.9 kJ/mol from the main method on average (1.3% of their free energies' mean size).", "runs": "The runs below include those on rival forms, whose warnings needn't apply to the forms that are used."}, "results": [{"model": "with 12 outer waters", "equation": "[Ru(OH)₄(H₂O)₂] + H₃PO₄ ⇌ [Ru(H₂PO₄)(OH)₃(H₂O)₂] + H₂O", "known_error": "We found too few measured constants of this sort to check it. As a rough guide, this is the check of our binding constants. Against 553 binding constants that were measured, or follow from measured constants, ωB97M-V's values with 12 outer waters were 2.5 powers of ten off on average (50% of their mean size), with a mean error of +1.8.", "scatter": "Independent searches of one solute's outer waters scatter by about 6 kJ/mol, which here is a standard deviation of about 1.4 in the value.", "log₁₀ K of exchange": {"ωB97M-V": 0.6, "PBE0-D3(BJ)": -0.8, "r²SCAN-D4": -1.4}, "agreement": "The 3 methods differ in sign, and span 2.0. They share the structures and the model of the water, whose errors aren't in that spread."}, {"model": "with no outer waters", "equation": "[Ru(OH)₄(H₂O)₂] + H₃PO₄ ⇌ [Ru(H₂PO₄)(OH)₃(H₂O)₂] + H₂O", "known_error": "We found too few measured constants of this sort to check it. As a rough guide, this is the check of our binding constants. Against 553 binding constants that were measured, or follow from measured constants, ωB97M-V's values with no outer waters were 9.3 powers of ten off on average (185% of their mean size), with a mean error of +9.3.", "log₁₀ K of exchange": {"ωB97M-V": 8.7, "PBE0-D3(BJ)": 9.4, "r²SCAN-D4": 9.3, "LC-ωPBE-D3(BJ)": 9.3}, "agreement": "The 4 methods agree in sign, and span 0.7, or 8% of ωB97M-V's value. They share the structures and the model of the water, whose errors aren't in that spread.", "in_another_continuum": {"ωB97M-V in C-PCM": 10.1}}], "free_energy's_parts_kJ_per_mol": {"ωB97M-V energy in a vacuum": -135.3, "ωB97M-V SMD solvation": 57.7, "B3LYP-D4 nuclear motion, with spin and symmetry": 28.2, "total with no outer waters": -49.4, "ωB97M-V change to the model with outer waters": 46.0, "total with 12 outer waters": -3.4}, "species": [{"species": "[Ru(OH)₄(H₂O)₂]", "spin": "triplet", "spins_tried": ["triplet", "singlet"], "ωB97M-V_⟨S²⟩": 2.009, "coordination_number": 6, "shape": "octahedral", "opposite_each_other": ["H₂O and OH", "H₂O and OH", "OH and OH"], "bonds_to_the_centre": [{"donor": "OH", "B3LYP-D4_lengths_Å": [1.929, 1.934, 1.95, 1.952], "ωB97M-V_bond_orders": [0.72, 0.7, 0.64, 0.62]}, {"donor": "H₂O", "B3LYP-D4_lengths_Å": [2.162, 2.179], "ωB97M-V_bond_orders": [0.24, 0.23]}], "ωB97M-V_charges_e": {"Ru": 1.66, "OH, on average": -0.5, "H₂O, on average": 0.17}, "ωB97M-V_spin_on_the_centre": 1.62, "most_positive_proton": {"on": "O", "ωB97M-V_charge_e": 0.441, "B3LYP-D4_bond_length_Å": 0.972}, "ωB97M-V_levels_eV": {"highest filled": -9.593, "lowest empty": -0.676}, "ωB97M-V_dipole_D": 7.55, "ωB97M-V_SMD_solvation_energy_kJ_per_mol": -168.4, "B3LYP-D4_zero_point_energy_kJ_per_mol": 272.6, "symmetry_number": 2, "searched": {"relaxations by the learned potential": 660, "constitutions ranked by DFT": 35, "forms that DFT began to relax": 18}, "other_forms": [{"form": "[Ru(OH)₄(H₂O)]", "spin": "singlet", "shape": "trigonal bipyramidal", "donors": {"OH": 4, "H₂O": 1}, "free_energy_above_it_with_no_outer_waters_kJ_per_mol": {"ωB97M-V": -3.7, "PBE0-D3(BJ)": -0.7, "r²SCAN-D4": 13.5, "LC-ωPBE-D3(BJ)": 5.0}}, {"form": "[Ru(OH)₄(H₂O)₂]", "spin": "singlet", "shape": "octahedral", "donors": {"OH": 4, "H₂O": 2}, "free_energy_above_it_with_no_outer_waters_kJ_per_mol": {"ωB97M-V": 23.1, "PBE0-D3(BJ)": 33.4, "r²SCAN-D4": 35.5, "LC-ωPBE-D3(BJ)": 38.4}}], "forms_compared_with_outer_waters": {"about": "Each is from its own search, and as DFT left it. Their free energies are by ωB97M-V and the learned potential's vibrations, and are unsure by about 10 kJ/mol. ", "forms": [{"form": "[Ru(OH)₄(H₂O)₂]", "spin": "triplet", "shape": "octahedral", "donors": {"OH": 4, "H₂O": 2}, "free_energy_kJ_per_mol": 0}, {"form": "[Ru(OH)₄(H₂O)]", "spin": "singlet", "shape": "trigonal bipyramidal", "donors": {"OH": 4, "H₂O": 1}, "free_energy_kJ_per_mol": 35}]}, "its_clusters_with_outer_waters": [{"hydrogen_bonds_given_to_the_outer_waters": 7, "hydrogen_bonds_taken_from_them": 6, "ωB97M-V_charge_on_them_e": -0.02, "B3LYP-D4_bonds_to_the_centre_Å": {"OH": [1.943, 1.949, 1.969, 1.976], "H₂O": [2.1, 2.101]}, "ωB97M-V_chemical_potential_less_that_with_no_outer_waters_kJ_per_mol": -36.6}, {"hydrogen_bonds_given_to_the_outer_waters": 7, "hydrogen_bonds_taken_from_them": 7, "ωB97M-V_charge_on_them_e": -0.07, "B3LYP-D4_bonds_to_the_centre_Å": {"OH": [1.931, 1.963, 1.969, 1.979], "H₂O": [2.084, 2.101]}, "ωB97M-V_chemical_potential_less_that_with_no_outer_waters_kJ_per_mol": -42.4}]}, {"species": "H₃PO₄", "spin": "singlet", "the_ligands'_movable_protons_are_on": {"phosphoryl O": 3}, "most_positive_proton": {"on": "O", "ωB97M-V_charge_e": 0.447, "B3LYP-D4_bond_length_Å": 0.974}, "ωB97M-V_most_negative_donor's_charge_e": -1.07, "ωB97M-V_levels_eV": {"highest filled": -11.411, "lowest empty": 0.732}, "ωB97M-V_dipole_D": 5.22, "ωB97M-V_SMD_solvation_energy_kJ_per_mol": -77.8, "B3LYP-D4_zero_point_energy_kJ_per_mol": 125.3, "symmetry_number": 1, "searched": {"relaxations by the learned potential": 176, "constitutions ranked by DFT": 1, "forms that DFT began to relax": 5}, "its_clusters_with_outer_waters": [{"hydrogen_bonds_given_to_the_outer_waters": 3, "hydrogen_bonds_taken_from_them": 3, "ωB97M-V_charge_on_them_e": 0.23, "ωB97M-V_chemical_potential_less_that_with_no_outer_waters_kJ_per_mol": -22.8}, {"hydrogen_bonds_given_to_the_outer_waters": 3, "hydrogen_bonds_taken_from_them": 5, "ωB97M-V_charge_on_them_e": 0.2, "ωB97M-V_chemical_potential_less_that_with_no_outer_waters_kJ_per_mol": -31.6}, {"hydrogen_bonds_given_to_the_outer_waters": 3, "hydrogen_bonds_taken_from_them": 4, "ωB97M-V_charge_on_them_e": 0.23, "ωB97M-V_chemical_potential_less_that_with_no_outer_waters_kJ_per_mol": -32.0}]}, {"species": "[Ru(H₂PO₄)(OH)₃(H₂O)₂]", "spin": "triplet", "spins_tried": ["triplet", "singlet"], "ωB97M-V_⟨S²⟩": 2.009, "coordination_number": 6, "shape": "octahedral", "opposite_each_other": ["H₂O and OH", "H₂O and OH", "OH and phosphoryl O of H₂PO₄"], "bonds_to_the_centre": [{"donor": "phosphoryl O of H₂PO₄", "B3LYP-D4_lengths_Å": [2.041], "ωB97M-V_bond_orders": [0.41]}, {"donor": "OH", "B3LYP-D4_lengths_Å": [1.897, 1.908, 1.96], "ωB97M-V_bond_orders": [0.78, 0.8, 0.62]}, {"donor": "H₂O", "B3LYP-D4_lengths_Å": [2.13, 2.168], "ωB97M-V_bond_orders": [0.27, 0.25]}], "ωB97M-V_charges_e": {"Ru": 1.66, "H₂PO₄": -0.72, "OH, on average": -0.41, "H₂O, on average": 0.15}, "ωB97M-V_spin_on_the_centre": 1.61, "the_ligands'_movable_protons_are_on": {"phosphoryl O": 2}, "most_positive_proton": {"on": "O", "ωB97M-V_charge_e": 0.446, "B3LYP-D4_bond_length_Å": 0.973}, "ωB97M-V_levels_eV": {"highest filled": -9.991, "lowest empty": -1.28}, "ωB97M-V_dipole_D": 8.25, "ωB97M-V_SMD_solvation_energy_kJ_per_mol": -157.6, "B3LYP-D4_zero_point_energy_kJ_per_mol": 343.2, "symmetry_number": 1, "searched": {"relaxations by the learned potential": 440, "constitutions ranked by DFT": 64, "forms that DFT began to relax": 18}, "other_forms": [{"form": "[Ru(H₂PO₄)(OH)₃(H₂O)]", "spin": "singlet", "shape": "trigonal bipyramidal", "donors": {"phosphoryl O of H₂PO₄": 1, "OH": 3, "H₂O": 1}, "the_ligands'_movable_protons_are_on": {"phosphoryl O": 2}, "free_energy_above_it_with_no_outer_waters_kJ_per_mol": {"ωB97M-V": -3.3, "PBE0-D3(BJ)": 3.5, "r²SCAN-D4": 19.9, "LC-ωPBE-D3(BJ)": 5.6}}, {"form": "[Ru(H₂PO₄)(OH)₃(H₂O)₂]", "spin": "singlet", "shape": "octahedral", "donors": {"phosphoryl O of H₂PO₄": 1, "OH": 3, "H₂O": 2}, "the_ligands'_movable_protons_are_on": {"phosphoryl O": 2}, "free_energy_above_it_with_no_outer_waters_kJ_per_mol": {"ωB97M-V": 22.6, "PBE0-D3(BJ)": 36.9, "r²SCAN-D4": 40.6, "LC-ωPBE-D3(BJ)": 40.2}}], "B3LYP-D4_harmonic_wavenumbers_cm⁻¹": "60 112 117 128 147 169 184 200 210 214 218 236 247 254 271 312 322 364 367 372 386 406 436 476 491 528 538 547 601 634 726 734 838 853 863 905 947 977 982 1023 1086 1150 1310 1585 1615 2784 3218 3719 3722 3743 3746 3750 3761 3795", "B3LYP-D4_atoms_Å": "Ru 0.000 0.000 0.000; O 1.340 -3.245 0.259; P -0.233 -3.154 0.310; O -0.582 -1.755 0.865; O -0.571 -4.239 1.415; O -0.899 -3.432 -1.001; O 0.353 1.556 -1.026; O -0.561 -0.898 -1.892; O -2.020 0.613 0.281; O 0.365 0.821 1.682; O 1.803 -0.744 -0.194; H -0.792 -1.860 -1.762; H 0.691 2.291 -0.487; H -2.548 0.675 -0.534; H -1.491 -4.557 1.406; H 1.291 0.708 1.961; H -2.121 1.467 0.736; H 2.431 -0.349 0.434; H 1.713 -2.313 0.072; H 0.184 -0.899 -2.517", "forms_compared_with_outer_waters": {"about": "Each is from its own search, and as DFT left it. Their free energies are by ωB97M-V and the learned potential's vibrations, and are unsure by about 10 kJ/mol. ", "forms": [{"form": "[Ru(H₂PO₄)(OH)₃(H₂O)₂]", "spin": "triplet", "shape": "octahedral", "donors": {"phosphoryl O of H₂PO₄": 1, "OH": 3, "H₂O": 2}, "the_ligands'_movable_protons_are_on": {"phosphoryl O": 2}, "free_energy_kJ_per_mol": 0}, {"form": "[Ru(H₂PO₄)(OH)₃(H₂O)]", "spin": "singlet", "shape": "trigonal bipyramidal", "donors": {"phosphoryl O of H₂PO₄": 1, "OH": 3, "H₂O": 1}, "the_ligands'_movable_protons_are_on": {"phosphoryl O": 2}, "free_energy_kJ_per_mol": 11}]}, "its_clusters_with_outer_waters": [{"hydrogen_bonds_given_to_the_outer_waters": 7, "hydrogen_bonds_taken_from_them": 6, "ωB97M-V_charge_on_them_e": 0.21, "B3LYP-D4_bonds_to_the_centre_Å": {"phosphoryl O of H₂PO₄": [2.034], "OH": [1.919, 1.923, 1.969], "H₂O": [2.105, 2.139]}, "ωB97M-V_chemical_potential_less_that_with_no_outer_waters_kJ_per_mol": -31.3}], "the_first_cluster's_B3LYP-D4_atoms_Å": "Ru 0.000 0.000 0.000; O 1.889 -2.780 -0.846; P 0.346 -3.078 -0.666; O -0.189 -2.002 0.305; O 0.321 -4.473 0.031; O -0.401 -3.057 -1.975; O 0.049 1.867 -0.441; O -0.208 -0.339 -2.101; O -2.093 0.042 0.220; O 0.110 0.278 1.899; O 1.942 -0.244 -0.213; H -0.400 -1.288 -2.298; H 0.548 2.417 0.214; H -2.529 -0.524 -0.487; H -0.519 -5.055 -0.095; H 1.035 0.467 2.163; H -2.456 0.969 0.167; H 2.434 0.134 0.545; H 2.099 -1.818 -0.602; H 0.654 -0.132 -2.558; O -1.168 2.570 2.690; H -1.801 2.750 1.970; H -0.803 1.680 2.463; O -3.054 -1.629 -1.599; H -2.298 -2.242 -1.667; H -3.060 -1.147 -2.465; O -2.085 2.271 -3.864; H -2.673 2.776 -3.264; H -1.169 2.439 -3.544; O 0.529 2.712 -2.934; H 0.359 2.457 -1.988; H 0.779 3.647 -2.912; O 2.791 1.204 2.044; H 2.395 2.101 1.953; H 3.409 1.247 2.788; O 2.222 0.457 -2.886; H 1.878 1.370 -2.981; H 2.381 0.342 -1.922; O -1.720 -5.978 -0.329; H -2.448 -5.768 0.277; H -2.029 -5.687 -1.228; O 1.197 3.384 1.549; H 0.359 3.292 2.069; H 1.349 4.334 1.435; O -2.155 -4.967 -2.801; H -3.007 -4.524 -2.937; H -1.523 -4.241 -2.574; O -2.520 2.673 0.096; H -1.597 2.614 -0.241; H -3.053 3.031 -0.649; O -3.884 3.606 -2.133; H -4.797 3.295 -2.245; H -3.936 4.571 -2.222; O -3.106 -0.255 -3.957; H -2.677 0.639 -3.913; H -2.630 -0.727 -4.656"}], "run_times": ["a search by a learned potential (OrbMol-v2, with a cheap continuum), with single points by B3LYP-D4 in C-PCM water in PySCF, 4 runs (3 to 18 atoms): 18 to 158 s each on 8 vCPUs (AMD EPYC).", "relaxation of the likeliest forms by B3LYP-D4 in C-PCM water, in PySCF, 4 runs (15 to 20 atoms): 127 to 1,032 s each on 8 vCPUs (AMD EPYC, Intel Xeon).", "a search by a learned potential (OrbMol-v2, with a cheap continuum), with single points and forces by B3LYP-D4 in C-PCM water in PySCF, 3 runs (15 atoms): 123 to 174 s each on 8 vCPUs (AMD EPYC, Intel Xeon).", "relaxation of the likeliest forms by B3LYP-D4 in C-PCM water, in PySCF, 3 runs (3 to 12 atoms): 17 to 244 s each on 4 vCPUs (AMD EPYC, Intel Xeon).", "vibrations by B3LYP-D4 in C-PCM water, in PySCF, 3 runs (3 to 12 atoms): 5 to 330 s each on 4 vCPUs (AMD EPYC).", "def2-TZVPD single points in PySCF, in four functionals in SMD water, and in ωB97M-V also in C-PCM and a vacuum, 22 runs (3 to 20 atoms): 11 to 1,308 s each on 4 vCPUs (AMD EPYC, Intel Xeon).", "vibrations by B3LYP-D4 in C-PCM water, in PySCF, 5 runs (15 to 20 atoms): 199 to 680 s each on 16 vCPUs (AMD EPYC, Intel Xeon).", "a search of outer waters by a learned potential (OrbMol-v2, with a cheap continuum), 9 runs (44 to 56 atoms): 419 to 1,187 s each on 32 vCPUs (AMD EPYC, Intel Xeon).", "relaxation with outer waters by B3LYP-D4 in C-PCM water, in PySCF, 8 runs (44 to 53 atoms): 554 to 1,527 s each on 16 vCPUs (AMD EPYC, Intel Xeon).", "def2-TZVPD single points in PySCF, in three functionals in SMD water, 7 runs (44 to 51 atoms): 518 to 1,469 s each on 16 vCPUs (AMD EPYC, Intel Xeon).", "vibrations with outer waters by B3LYP-D4 in C-PCM water, in PySCF, 13 runs (44 to 56 atoms): 1,465 to 3,055 s each on 32 vCPUs (AMD EPYC, Intel Xeon).", "a search by a learned potential (OrbMol-v2, with a cheap continuum), with single points and forces by B3LYP-D4 in C-PCM water in PySCF, 2 runs (20 to 23 atoms): 507 to 1,374 s each on 16 vCPUs (AMD EPYC, Intel Xeon).", "relaxation of the likeliest forms by B3LYP-D4 in C-PCM water, in PySCF (20 atoms): 1,591 s on 16 vCPUs (AMD EPYC).", "relaxation with outer waters by B3LYP-D4 in C-PCM water, in PySCF (56 atoms): 2,307 s on 32 vCPUs (AMD EPYC).", "def2-TZVPD single points in PySCF, in three functionals in SMD water, 2 runs (53 to 56 atoms): 820 to 1,313 s each on 32 vCPUs (AMD EPYC)."]}